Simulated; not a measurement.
{"formula": "BaTi5O11", "space_group": "P2_1/c", "property": "the electronic and static permittivities, Born charges and optical vibrations at Γ", "method": {"name": "the dielectric response, starting from the crystal as relaxed in revPBE+D3", "program": "our DFT code", "run_in": "revPBE+D3", "as_run": ["Our DFT code calculated the response to a field and the vibrations at Γ by perturbation theory in revPBE+D3, for the relaxed crystal. The k-mesh may be coarse for the vibrations. It wasn't refined further, since a small error in their forces would change the static permittivity by under 4%."], "by_quantity": ["birefringence: revPBE+D3, of the electrons alone, at long wavelengths; in size", "refractive index: revPBE+D3, of the electrons alone, at long wavelengths"], "in_general": "Perturbation theory gives the electronic permittivity and, except in most magnets, the Born charges. Where it can't take the ground state's functional, another stands in. Harmonic vibrations give the ions' part. Against measurements, r²SCAN's electronic permittivity was typically 5% off (HSE06's 2%), at worst 31% high or 66% low, and the top frequency 3%. Across 120 crystals, r²SCAN's static permittivity was typically 4% off below 20, and 21% above. Our DFT code gives the electrons' response and force constants. A repeat uses VASP. Our own scripts take slopes where runs give only forces or Berry phases, impose symmetry and sum rules, find the modes, and apply Gonze and Lee's formulas."}, "notes": ["Our DFT code calculated the response to a field and the vibrations at Γ by perturbation theory in revPBE+D3, for the relaxed crystal. The k-mesh may be coarse for the vibrations. It wasn't refined further, since a small error in their forces would change the static permittivity by under 4%."], "values": {"electronic_permittivity": 5.89, "static_permittivity": 55.9, "refractive_index": 2.427, "birefringence": 0.074, "lowest_optical_vibration_at_Γ_in_cm⁻¹": 54, "highest_vibration_at_Γ_without_the_longitudinal_shift_in_cm⁻¹": 823, "highest_vibration_at_Γ_with_the_longitudinal_shift_in_cm⁻¹": 850}, "structure": {"cell": {"a": 7.547, "b": 14.082, "c": 9.925, "beta": 130.24}, "sites": [["Ba", "4e", 0.0327, 0.0828, 0.2322], ["Ti", "4e", 0.0217, 0.6603, 0.6546], ["Ti", "4e", 0.2389, 0.1755, 0.6886], ["Ti", "4e", 0.2948, 0.6606, 0.0505], ["Ti", "4e", 0.4785, 0.5097, 0.7325], ["Ti", "4e", 0.4927, 0.1752, 0.0711], ["O", "4e", 0.0168, 0.6019, 0.8392], ["O", "4e", 0.0106, 0.749, 0.004], ["O", "4e", 0.2117, 0.5715, 0.6721], ["O", "4e", 0.2372, 0.2408, 0.8719], ["O", "4e", 0.2487, 0.0866, 0.0266], ["O", "4e", 0.2622, 0.7423, 0.8732], ["O", "4e", 0.2792, 0.0834, 0.5799], ["O", "4e", 0.2946, 0.5903, 0.2257], ["O", "4e", 0.4836, 0.2421, 0.2439], ["O", "4e", 0.5002, 0.0967, 0.9125], ["O", "4e", 0.5078, 0.5753, 0.1047]], "relaxed_in": "revPBE+D3", "starting_structure": "a measured one from the Crystallography Open Database"}, "notes_on_the_results": {"notes": ["Electronic permittivity ε∞, with the ions held: 5.89 along b, and from 5.71 to 6.07 in the plane of a and c, with a mean of 5.89. Well below the gap and above the vibrations, the mean gives a refractive index of 2.427, and the birefringence is 0.074.", "Born charges in e, as means over directions, with their range over an element's sites: Ba +3.07, Ti +5.22 to +6.14, O −3.08 to −2.54.", "Static permittivity, with the ions free and the cell held: 54.6 along b, and from 47.8 to 65.3 in the plane of a and c, with a mean of 55.9. Of the 50.0 that the ions add to the mean, 5.25 comes from the vibration at 99 cm⁻¹ (kinetic energy 76% Ti and 15% O), 5.13 from that at 158 cm⁻¹ (53% O and 43% Ti) and 4.76 from that at 161 cm⁻¹ (56% Ti and 43% O). The lowest vibration that adds 0.1 or more is at 72 cm⁻¹ (67% Ba and 27% Ti), and adds 0.11. The polar vibrations' mean frequency, weighted by what each adds and taken over inverse squares, is 154 cm⁻¹.", "Optical vibrations at Γ, without the longitudinal shift, run from 54 to 823 cm⁻¹, and number 201. The lowest one's kinetic energy is 46% Ba, 40% Ti and 13% O, and the highest one's 86% O and 13% Ti. With the field that a long polar wave brings, the highest frequency in any direction is 850 cm⁻¹."]}, "run_times": {"this_calculation": ["Our DFT code, revPBE+D3 DFPT Γ-point phonons, permittivity and Born charges with their ground state (68 atoms, 18 k-points, further k-points of its own for the field's response): 15 min on 16 vCPUs (Intel Xeon)."]}}